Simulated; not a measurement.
{"formula": "Sr2MgAg3", "space_group": "Fmmm", "property": "orbital make-up of the electronic states", "method": {"name": "r²SCAN, with Löwdin's projections of the states", "program": "our DFT code", "known_error": "In our tests on 61 crystals, our DFT code and VASP agreed within 0.05 eV on a centre and 1 point on a share nine times in ten, but another choice of orbitals often changes a share by 10 to 60% of itself, and typically moves a centre by 0.1 eV, or by 0.3 for an early metal's d and 0.7 for a metal's p."}, "notes": ["Our DFT code projects the states on free atoms' orbitals, made orthogonal by Löwdin's method, and our own script averages over energy, so counts and shares are approximate.", "A shell's centre is the mean energy of the middle 80% of its filled states, over all its element's atoms, and its marks are the means around their 10% and 90% points. Its count includes its share of the bonds, so a formally empty shell has one too.", "Energies are from the Fermi level, and states are counted down to −12 eV. A shell may have gaps between its marks, so its centre is a mean and needn't be a level. Weight in a distant band can pull a mark far out, and the centre too.", "Densities of states are of both spins, and are converged to about 5%, except beside narrow peaks and in dips. Those at the Fermi level are averaged over about 0.1 eV, so beside a steep edge they take in its tail.", "The empty d shell of Sr is projected on for the shares, and not for the counts.", "The d shell of Sr is wide enough to take in part of the neighbours' states, so its weight at the Fermi level can be too high."], "caution": "Some of these results are doubtful; see the notes after them.", "values": {"filled_shells": {"Ag 4d": {"electrons_per_atom": 9.9, "centre_eV": -4.98, "lower_mark_eV": -5.6, "upper_mark_eV": -4.3}}, "states_at_the_fermi_level_per_eV_per_atom": 0.53, "mean_states_per_eV_per_atom_in_ranges_from_the_fermi_level": {"−1.5 to 0 eV": 0.35, "−0.3 to 0 eV": 0.46, "0 to 0.3 eV": 0.58, "0 to 1.5 eV": 0.68}, "shares_at_the_fermi_level_percent": {"Sr 4d": 40, "Ag 4d": 3, "the rest": 57}, "states_at_the_fermi_level_per_eV_per_atom_of_its_element": {"Sr 4d": 0.64, "Ag 4d": 0.028}}, "structure": {"cell": {"a": 8.451, "b": 9.63, "c": 16.517}, "sites": [["Sr", "8f", 0.25, 0.25, 0.25], ["Sr", "8g", 0.243, 0, 0], ["Mg", "8i", 0, 0, 0.3334], ["Ag", "8i", 0, 0, 0.1675], ["Ag", "16m", 0, 0.247, 0.4157]], "relaxed_in": "r²SCAN", "starting_structure": "a calculated one from the Alexandria database"}, "ground_state": {"method": "r²SCAN", "program": "our DFT code", "energy_above_hull_meV_per_atom": 62, "magnetic_order": "none"}, "notes_on_the_results": {"notes": ["Within 1.5 eV of the Fermi level the density of states, per eV and atom and averaged over about 0.1 eV, is highest (0.76) at +0.90 eV. Within 1.5 eV of the Fermi level it is lowest (0.27) at −0.70 eV.", "The rest of the states lies in shells that aren't named, such as most elements' outer s, or in no orbital, as between the atoms. At the Fermi level it is so large that the named shells are a poor description. Most metals' empty p shells aren't projected on, so their neighbours' counts and shares take in part of that weight."]}, "run_times": {"this_property": ["Our DFT code, r²SCAN single point with density of states, 2 runs (12 atoms, 6×6×6 k-mesh, 11×11×11 k-mesh for the density of states): 72 to 90 s each on 16 vCPUs (Intel Xeon).", "Of these, the runs added for the analysis of the shells (methods run: r²SCAN) used 24 vCPU-minutes.", "Of these, the runs added for the analysis of the Fermi level (methods run: r²SCAN) used 19 vCPU-minutes.", "A calculation may also rest on runs that weren't added for it."]}}